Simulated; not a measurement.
{"material": "amorphous C₅₃B₂₈Si₁₉ at 2.455 g/cm³", "nominal_atomic_percent": {"B": 28.0, "C": 53.0, "Si": 19.0}, "how_its_cells_were_made": "Learned potentials (NEPs) cooled 6 melts of about 100 atoms (starting temperature 3600 to 4200 K) at 7.9 to 36 K/ps, at the stated density. Of several coolings of each, the amorphous one of lowest energy was annealed by the learned potential PET-MAD. The amorphous ones were 1 from NEP89 and 5 from the NEP fitted to PBEsol. VASP, in r²SCAN+rVV10 without spin, then relaxed each glass's atoms at 0 K. Springs hindered gas molecules from forming while it was hot. The density is an input. So fast a quench leaves far more dangling bonds than a real film has, and the composition may really crystallise or unmix.", "cell": "Number 6 of 6. One cell's values scatter about the glass's.", "atoms_in_the_cell": {"B": 28, "C": 53, "Si": 19}, "structure": {"method": "A learned potential's quench, last relaxed in r²SCAN+rVV10 by our DFT code.", "cubic_cell_side_angstrom": 9.987, "positions_angstrom": {"B": [[1.73, 9.8, 4.05], [1.94, 4.98, 0.77], [2.02, 3.54, 6.8], [2.58, 4.53, 9.07], [9.74, 9.13, 3.28], [3.17, 6.17, 8.54], [2.0, 8.69, 1.69], [0.88, 5.33, 9.35], [5.26, 9.88, 6.28], [6.87, 9.54, 1.57], [6.73, 6.05, 5.56], [5.71, 2.84, 0.48], [0.18, 1.8, 3.5], [6.03, 2.41, 5.84], [6.45, 7.08, 9.63], [3.43, 6.51, 5.48], [2.63, 7.69, 9.38], [3.76, 2.18, 6.26], [6.05, 5.01, 1.28], [4.3, 5.86, 0.6], [6.9, 6.02, 8.33], [0.2, 9.92, 0.31], [7.41, 2.95, 0.93], [7.47, 9.31, 4.85], [7.14, 1.39, 6.71], [2.12, 2.72, 4.04], [0.71, 6.74, 0.64], [2.85, 5.51, 3.03]], "C": [[5.91, 2.45, 4.26], [4.73, 8.66, 5.47], [6.83, 8.53, 9.22], [7.36, 6.64, 6.9], [6.69, 4.19, 0.19], [1.79, 1.26, 1.85], [0.71, 0.92, 9.21], [1.32, 8.58, 3.11], [0.5, 6.58, 5.42], [5.69, 7.26, 2.25], [1.78, 1.24, 3.32], [2.17, 4.04, 3.09], [9.74, 6.38, 2.03], [1.76, 5.85, 8.15], [5.28, 8.31, 4.25], [9.37, 8.78, 7.56], [5.68, 6.55, 0.98], [4.1, 5.15, 9.16], [4.02, 0.72, 6.93], [2.95, 6.0, 1.44], [8.91, 3.29, 5.14], [6.82, 8.17, 2.46], [8.53, 3.27, 2.06], [6.34, 0.34, 2.79], [4.9, 3.38, 6.42], [6.92, 4.51, 8.7], [8.86, 4.07, 6.33], [2.17, 0.32, 9.45], [5.88, 2.65, 1.98], [7.76, 5.86, 4.3], [6.87, 9.88, 6.23], [5.16, 2.23, 9.2], [6.83, 9.66, 0.03], [1.48, 9.64, 5.58], [6.42, 9.06, 3.66], [5.77, 3.99, 2.46], [4.88, 7.2, 3.46], [9.73, 4.18, 9.41], [8.86, 8.73, 4.48], [3.88, 6.24, 4.01], [9.65, 2.13, 4.85], [2.37, 3.13, 8.31], [2.24, 8.96, 8.67], [9.59, 2.17, 2.14], [5.74, 3.85, 3.88], [8.07, 1.76, 7.93], [1.07, 2.49, 1.35], [1.49, 3.86, 1.83], [6.01, 1.68, 3.06], [3.73, 7.89, 6.08], [2.34, 2.56, 5.64], [2.05, 0.13, 1.03], [2.31, 7.35, 0.89]], "Si": [[6.98, 1.43, 9.41], [0.91, 2.71, 9.49], [0.29, 8.23, 9.17], [5.23, 3.86, 8.22], [7.91, 4.07, 3.72], [1.82, 5.59, 6.32], [8.33, 7.18, 3.1], [3.55, 1.55, 8.62], [8.47, 3.63, 8.08], [8.82, 5.84, 5.86], [1.08, 6.72, 3.51], [5.1, 4.9, 5.26], [7.52, 8.47, 7.44], [9.61, 0.68, 7.77], [8.98, 0.33, 1.81], [9.61, 4.63, 1.31], [0.12, 8.39, 5.86], [0.88, 1.37, 6.01], [2.77, 9.27, 6.87]]}}, "density": {"method": "It's an input.", "g_per_cm3": 2.45}, "pressure": {"method": "The static pressure at that density, in r²SCAN+rVV10 by our DFT code.", "known_error": "It was within 1.5 GPa of VASP's in 19 films. It depends on the quench, and isn't a prediction of a deposited film's stress.", "gpa": -3.1}, "thermal_conductivity": {"method": "Calculated by the harmonic theory of Allen and Feldman, in r²SCAN+rVV10 without spin, by our plane-wave PAW DFT code. That relaxed the cell's atoms again at its volume, to 0.003 eV/Å, and found its force constants by perturbation theory, at 500 eV and the k-point (¼, ¼, ¼). They were interpolated to 4×4×4 wavevectors, with the long-ranged forces of the Born charges. A mode's diffusivity sums its couplings to the others by the heat flux, and we gave that sum's delta function a Gaussian's standard deviation of 2.1 meV, which is four spacings of the lower half of the modes. The modes have Bose–Einstein statistics, and the structure is frozen at every temperature. Anharmonicity, the long free paths of sound waves, any electrons' heat and a film's interfaces are left out.", "known_error": "It failed its check, and can read far too low. For 17 films of silicon nitride, silicon and carbon at room temperature, it gave a median 0.7 of the measured value, and 0.4 to 1.0 for eight in ten. It told them apart no better than one constant does. Hydrogenated silicon came out at a third of the measured value, and a bulk diamond-like carbon at under a tenth. Three carbon films read 0.8 to 1.5 at room temperature, and 0.4 to 0.9 at 100 K.", "cautions": ["Some of these results are doubtful; see the notes after them."], "at_300_k_w_per_m_k": 1.36, "along_x_y_and_z_at_300_k_w_per_m_k": [0.846, 1.56, 1.66], "by_temperature_w_per_m_k": {"100 K": 0.475, "150 K": 0.782, "200 K": 1.03, "250 K": 1.22, "300 K": 1.36, "400 K": 1.54, "500 K": 1.65, "600 K": 1.72}, "notes_on_the_results": {"cautions": ["In this cell, halving or doubling the Gaussian changes the value at 100 K by 25%."]}}, "dielectric_response": {"method": "Perturbation theory in r²SCAN+rVV10 by our DFT code, on a shifted 2×2×2 mesh, with the ions' part from the harmonic modes at Γ. One soft mode can dominate that part in a cell.", "known_error": "These weren't checked against measurements, and defect levels in a quenched cell's gap can inflate them. In 16 cells the electronic constant was a median 7% above that of a method in VASP, and the static one 11%.", "electronic_dielectric_constant": 13.0, "static_dielectric_constant": 17.2, "mean_born_charges_e": {"B": 0.98, "C": -1.38, "Si": 2.39}}, "run_times": ["r²SCAN+rVV10 relaxation, perturbation theory with a field and Allen–Feldman sums in our DFT code (100 atoms): 471 s on 16 vCPUs (AMD EPYC)."]}